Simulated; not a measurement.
{"formula": "Na3Ce2ScS6", "space_group": "C2/m", "property": "electric field gradients and quadrupole couplings", "method": {"name": "r²SCAN", "program": "dft", "known_error": "In our tests on 74 crystals, none a known magnet or with a U, 83 quadrupole couplings lay typically 10% from the measured ones, but small ones can be far off, and in four salts with nearly degenerate d orbitals Fe's Mössbauer splittings were mostly 1.6 to 3 times too large."}, "notes": ["The gradients are for atoms at rest. Vzz is the tensor's principal value of largest size. A coupling is the size of eQVzz/h, for the isotope's tabulated quadrupole moment Q (Stone, IAEA, INDC(NDS)-0833, 2021). A site's number counts its element's sites in the structure's order.", "Spin–orbit coupling is left out, which can move the gradients at and beside Ce. In our tests it moved some heavy elements' by next to nothing, and Bi's in Bi₂Se₃ by over half.", "The gradients are those of the magnetic state, whose order, uneven filling of the orbitals or slight distortion can give a site a gradient or an asymmetry that the structure's symmetry forbids. Where it makes a site's atoms differ, the largest is given. An NQR line leaves out the hyperfine field of that order, which would split it.", "The remaining notes are on the crystal's structure and ground state.", "r²SCAN leaves the 4f electron of trivalent Ce at the Fermi level, which can make an insulator a metal. A partly filled 4f shell has several states in r²SCAN, and a calculation can end in one that is up to 0.1 eV per atom above the lowest.", "Beside the open 4f shell of trivalent Ce, Eu or Yb, the gap in r²SCAN usually opens at the 4f levels, and was 4 to 8 times too narrow in our tests on five oxides.", "r²SCAN can choose the wrong magnetic order, or give one to a crystal that really has none."], "caution": "The crystal's structure or ground state is in some doubt; see the notes after the results.", "values": {"sites": {"Na1": {"Vzz_1e21_V_per_m2": 0.65, "asymmetry": 0.56, "Vzz_axis": "towards a neighbouring S", "isotope": "23Na", "quadrupole_coupling_size_MHz": 1.63, "highest_NQR_line_MHz": 0.858}, "Na2": {"Vzz_1e21_V_per_m2": -0.36, "asymmetry": 0.02, "Vzz_axis": "at 13° to its shortest bond (to S)", "isotope": "23Na", "quadrupole_coupling_size_MHz": 0.898, "highest_NQR_line_MHz": 0.449}, "Ce": {"Vzz_1e21_V_per_m2": null}, "Sc": {"Vzz_1e21_V_per_m2": -0.36, "asymmetry": 0.23, "isotope": "45Sc", "quadrupole_coupling_size_MHz": 1.91, "highest_NQR_line_MHz": 0.406}, "S1": {"Vzz_1e21_V_per_m2": 2.16, "asymmetry": 0.01, "isotope": "33S", "quadrupole_coupling_size_MHz": 3.63, "highest_NQR_line_MHz": 1.81}, "S2": {"Vzz_1e21_V_per_m2": 2.24, "asymmetry": 0.11, "isotope": "33S", "quadrupole_coupling_size_MHz": 3.76, "highest_NQR_line_MHz": 1.88}}}, "structure": {"cell": {"a": 6.995, "b": 12.124, "c": 7.01, "beta": 109.51}, "sites": [["Na", "2a", 0, 0, 0], ["Na", "4g", 0, 0.3345, 0], ["Ce", "4h", 0, 0.1667, 0.5], ["Sc", "2d", 0, 0.5, 0.5], ["S", "4i", 0.2643, 0, 0.7256], ["S", "8j", 0.2324, 0.3441, 0.7294]], "relaxed_in": "r²SCAN", "starting_structure": "a calculated one from the Alexandria database"}, "ground_state": {"method": "r²SCAN", "program": "dft", "energy_above_hull_meV_per_atom": 23, "magnetic_order": "ferromagnetic", "kind_of_order_is_decided_in_this_method": false}, "notes_on_the_results": {"notes": ["In 10²¹ V/m², Vzz comes out as +5.07 (asymmetry 0.10) at Ce. That isn't given as a value, since the f shell may be partly filled, and this calculation can't be relied on for which of its orbitals are filled.", "The remaining notes are on the crystal's structure and ground state.", "The magnetic order is undecided, since the lowest states are too close to rank with confidence.", "The magnetic order is in doubt, since the runs that ranked the orders may have filled the orbitals differently."]}, "run_times": {"this_property": ["r²SCAN single point with electric field gradients (12 atoms, 135 k-points, spin-polarised): 3.7 min on 16 vCPUs (Intel Xeon)."]}}